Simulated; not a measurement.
{"formula": "In7AlP8", "space_group": "F-43m", "property": "point defect", "of": {"defect": "interstitial P"}, "method": {"name": "HSE06 supercell at one k-point, with the atoms held where r²SCAN+rVV10 left them after a search in PBEsol, and corrected for its size", "program": "VASP 6.6.1, with our DFT code for the band gap and the permittivities, and pydefect 0.10.1 for the correction", "known_error": "This sort of defect wasn't checked systematically, but donors' levels deeper than 0.1 eV were 0.3 eV from measured ones on average, and anion vacancies' 0.5 eV."}, "notes": ["Charges from +3 to −3 were calculated, in a supercell of 64 atoms whose images lie 11.7 Å apart. There, at one mean-value k-point, away from Γ, VASP relaxed 24 defect structures with PBEsol, and then, with r²SCAN+rVV10, the best at each charge that the defect held. A relaxation stops, often at its first step in the second functional, once it is predicted to gain under 4 meV more in the first or 8 meV in the second, and that gain is counted. One that runs out of steps may have up to 50 meV left. The size correction (after Kumagai and Oba) uses a static permittivity of 12.0.", "Each charge's spin was chosen in PBEsol, at a k-point that splits degenerate levels, so a higher one may be the true one. Only its likeliest places were calculated, so a lower one may have been missed. Only the nearest neighbours are listed, so longer bonds may be left out.", "The remaining notes are on the crystal's structure and ground state.", "The gap in r²SCAN+rVV10 is typically 20 to 30% too narrow, by our tests."], "caution": "Some of these results are doubtful; see the notes after them.", "values": {"host_band_gap_eV": 1.7, "stable_charges": [3, 2, 1, 0, -1], "transition_levels": [{"charges": "+3/+2", "above_valence_band_eV": 0.19, "below_conduction_band_eV": 1.5}, {"charges": "+2/+1", "above_valence_band_eV": 0.26, "below_conduction_band_eV": 1.44}, {"charges": "+1/0", "above_valence_band_eV": 0.36, "below_conduction_band_eV": 1.33}, {"charges": "0/-1", "above_valence_band_eV": 1.38, "below_conduction_band_eV": 0.32}]}, "structure": {"cell": {"a": 11.663}, "sites": [["In", "4a", 0, 0, 0], ["In", "24g", 0.0006, 0.25, 0.25], ["Al", "4b", 0.5, 0.5, 0.5], ["P", "16e", 0.3806, 0.3806, 0.3806], ["P", "16e", 0.875, 0.875, 0.875]], "relaxed_in": "r²SCAN+rVV10", "starting_structure": "an ordered model of a disordered alloy, made by putting other elements into a structure from the Materials Project or the Crystallography Open Database and relaxing it with the learned potential PET-OMat"}, "ground_state": {"method": "r²SCAN+rVV10", "program": "our DFT code", "energy_above_hull_meV_per_atom": 9, "magnetic_order": "none"}, "notes_on_the_results": {"notes": ["VASP then ran HSE06 on five of the defect's structures and on the perfect cell, with the atoms held. Those are the states that were stable in r²SCAN or might become so, and the hybrid hasn't tested any other charge. The valence-band top is the perfect cell's highest level, moved by r²SCAN's step from its k-point to the true top, and the gap of 1.7 eV is HSE06's by our DFT code.", "As the Fermi level rises through the gap, the defect's charge goes from +3 to +2, then +1, then 0, then −1. (+3/+2) lies 0.19 eV above the valence-band top and 1.50 eV below the conduction-band bottom. (+2/+1) lies 0.26 eV above the valence-band top and 1.44 eV below the conduction-band bottom. (+1/0) lies 0.36 eV above the valence-band top and 1.33 eV below the conduction-band bottom. (0/−1) lies 1.38 eV above the valence-band top and 0.32 eV below the conduction-band bottom.", "Counting from the valence-band top, the study from r²SCAN+rVV10's energies, in the same gap, has (+3/+2) at 0.12 eV; (+2/+1) at 0.24 eV; (+1/0) at 0.34 eV; (0/−1) at 1.33 eV.", "At a charge of −1, it has 1 Al at 2.22 Å, 1 P at 2.26 Å and 2 In at 2.78 to 2.84 Å, and one P atom has moved 1.2 Å away from it. At a charge of 0, with one unpaired electron and 59% of the atoms' spin on one P, it has 1 P at 2.15 Å and 1 Al at 2.26 Å, and one P atom has moved 1.0 Å away from it. At a charge of +1, it has 3 P at 2.26 to 2.34 Å and 2 In at 2.73 Å. At a charge of +2, with one unpaired electron and 55% of the atoms' spin on one P, it has 3 P at 2.31 Å. At a charge of +3, it has 4 P at 2.34 to 2.39 Å.", "That near the valence-band top, and at so high a charge, (+3/+2) and (+2/+1) may not lie in the gap at all, given the error of the correction for the cell's size.", "The charges +2 and +1 are stable by 0.05 eV at most, which is within this method's error, so they may not all be stable."]}, "run_times": {"this_property": ["Our DFT code, r²SCAN single point, 2 runs (16 atoms): 6 s (3×3×3 k-mesh) and 10 s (5×5×5 k-mesh) on 4 vCPUs (AMD EPYC).", "Our DFT code, r²SCAN single point with band energies, 3 runs (16 atoms): from 11 s (3×3×3 k-mesh, bands at 2 k-points) to 17 s (4×4×4 k-mesh, bands at 4 k-points) on 4 vCPUs (AMD EPYC), summing to 42 s.", "Our DFT code, HSE06 single point (16 atoms, 4×4×4 k-mesh): 47 s on 16 vCPUs (AMD EPYC).", "Our DFT code, r²SCAN DFPT Γ-point phonons, permittivity and Born charges with their ground state (16 atoms, 4×4×4 k-mesh, 4×4×4 k-mesh for the density and further k-points of its own for the field's response): 74 s on 16 vCPUs (AMD EPYC).", "pydefect, finite-size charge corrections, 32 runs: 2 to 3 s each on 4 vCPUs, summing to 71 s.", "Its runs, timed or not, include those on the perfect crystal, and the semilocal search for the defect's structures."]}}